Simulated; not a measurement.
{"formula": "MoPt2", "space_group": "Cmcm", "property": "relaxed structure and formation energy", "method": {"name": "r²SCAN", "program": "our DFT code", "known_error": "On alloys and other crystals with few anions or none in our tests, it missed measured formation enthalpies by 0.05 eV per atom and volumes by 1.5% on average. Its competing phases and elements may have used any of our builds. Put on one zero, their energies agreed within 0.13 meV per atom in nine of ten, but about one magnetic run in fifty ended in another state."}, "notes": ["A learned potential took the relaxation's first steps, and DFT finished it. No distortion of lower symmetry was looked for, except any that an order of spins or orbitals brings, so the crystal may be unstable against one.", "The values with spin–orbit coupling rest on a further run, with no atom moved. All the others leave it out. In our tests on six compounds, our DFT code and VASP differed by 0.01 eV per atom on average in the coupling's effect on the formation energy.", "The hull is built from a list of measured and predicted phases of these elements, in the same method. Most of those were relaxed by a learned potential and then loosely by DFT, which in a few left the potential's cell as it was.", "In our tests the cohesive energies of 22 transition metals missed by 0.4 eV per atom on average, and a compound carries its elements' errors in proportion.", "The states at the Fermi level are averaged over about 0.1 eV.", "A label such as Pt1 counts that element's sites, in the structure's order.", "The formation energy is relative to bcc Mo and fcc Pt."], "values": {"formation_energy_eV_per_atom": -0.359, "energy_above_hull_meV_per_atom": 28, "cohesive_energy_eV_per_atom": 6.02, "band_gap_eV": 0.0, "states_at_fermi_level_per_eV_per_atom": 0.69, "unenhanced_sommerfeld_coefficient_mJ_per_K2_per_mol_of_atoms": 1.63, "density_g_per_cm3": 17.79, "volume_Å3_per_atom": 15.12, "magnetic_order": "none", "formation_energy_with_spin_orbit_eV_per_atom": -0.344, "band_gap_with_spin_orbit_eV": 0.0, "states_at_fermi_level_with_spin_orbit_per_eV_per_atom": 0.71, "dimensions_of_bonding": 3, "is_polar": false, "nearest_neighbours_Å": {"Pt–Pt": 2.71, "Mo–Pt": 2.74}, "neighbours": {"Mo": "10 Pt at 2.74 to 2.80 Å and 2 Mo at 2.75 Å [anticuboctahedron]", "Pt1": "6 Pt (2 at 2.71, 2 at 2.75 and 2 at 2.83 Å) and 6 Mo (2 at 2.79 and 4 at 2.80 Å) [anticuboctahedron]", "Pt2": "4 Mo (2 at 2.74 and 2 at 2.78 Å) and 8 Pt (2 at 2.75, 4 at 2.78 and 2 at 2.83 Å) [anticuboctahedron]"}, "lowest_mixture_of_other_formulas": [{"formula": "MoPt3", "space_group": "Pmmn", "share_of_atoms": 0.667, "formation_energy_eV_per_atom": -0.301, "structure_is_by_analogy": true}, {"formula": "MoPt", "space_group": "Pmma", "share_of_atoms": 0.333, "formation_energy_eV_per_atom": -0.348, "structure_is_from": "the Materials Project"}], "energy_above_that_mixture_meV_per_atom": -42}, "measured": ["Measured on MoPt2 (Immm): volume 14.77 Å³/atom (diffraction).", "Measured on MoPt2 (Immm): volume 15.06 Å³/atom (diffraction)."], "structure": {"cell": {"a": 2.754, "b": 14.625, "c": 4.505}, "sites": [["Mo", "4c", 0, 0.1144, 0.25], ["Pt", "4c", 0, 0.4486, 0.25], ["Pt", "4c", 0, 0.7795, 0.25]], "relaxed_in": "r²SCAN", "before_relaxation": {"source": "a calculated one from the Alexandria database", "space_group": "Cmcm", "cell": {"a": 2.778, "b": 14.708, "c": 4.538}, "sites": [["Mo", "4c", 0, 0.1142, 0.25], ["Pt", "4c", 0, 0.4482, 0.25], ["Pt", "4c", 0, 0.7791, 0.25]]}}, "notes_on_the_results": {"notes": ["The crystal lies 28 meV per atom above another structure of this formula, one from the Materials Project in space group Immm. That structure has a formation energy of −0.387 eV per atom and 15.1 Å³ per atom, and is listed with 3 atoms in its primitive cell. On its own mesh of k-points, that structure's gap is zero in r²SCAN. The Materials Project or the COD lists a sample in that space group.", "No lower state came from starting with parallel or opposed spins."]}, "run_times": {"relaxation_and_ground_state": ["The learned potential PET-MAD, first guess at the structure, which DFT may not use (6 atoms): 13 s on 4 vCPUs (Intel Xeon).", "Our DFT code, r²SCAN single point, 10 runs: from 6 s (6 atoms, 135 k-points, spin-polarised) to 33 s (12 atoms, 200 k-points, spin-polarised, light settings) on 4 vCPUs, summing to 2.0 min.", "Our DFT code, r²SCAN single point, 3 runs (12 atoms, spin-polarised, light settings): from 5 s (200 k-points) to 30 s (240 k-points) on 16 vCPUs, summing to 40 s.", "Our DFT code, r²SCAN relaxation (6 atoms, 450 k-points, 5 steps): 10 s on 4 vCPUs (AMD EPYC).", "Our DFT code, r²SCAN single point with band energies (6 atoms, 480 k-points, bands at 412 k-points): 5 s on 16 vCPUs (AMD EPYC).", "Our DFT code, r²SCAN single point with density of states (6 atoms, 288 k-points, 2,304-point k-mesh for the density of states): 14 s on 4 vCPUs (Intel Xeon).", "Our DFT code, r²SCAN+SOC single point with density of states (6 atoms, 288 k-points, 2,304-point k-mesh for the density of states): 13 s on 16 vCPUs (AMD EPYC).", "Together these used 26 vCPU-minutes."]}}